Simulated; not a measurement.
{"fragment": "SiF", "formula": "SiF", "covered_by": "Si*, 12 in the cell, or 8.8 a nm²", "face": "C54-TiSi₂(111)", "about": "Part of a network of reactions for the thermal atomic layer deposition of TiSi2 on itself. The slab was cut from the crystal at rev-vdW-DF2's lattice (a = 4.805, b = 8.267, c = 8.541 Å), and is 6.9 Å thick, with its lowest 42% of atoms held and Si outermost. In rev-vdW-DF2 it had the lowest surface energy of 26 endings of 9 low-index faces that aren't polar, each in its smallest cell, at chemical potentials midway between those of the film's equilibria with its two neighbouring solids. In rev-vdW-DF2's tests of this slab with Cl, CO and an adatom, a finer k-mesh than the energies' moved an energy of adsorption by up to 0.01 eV (1.1%), a wider cell (where the site was the same) by 0.006 eV (0.5%), and more held layers by 0.04 eV (3.5%), where the percentages are of those energies' mean size. The film is taken to be this form of the crystal, though it may grow in another, or be amorphous.", "method": "Plane-wave PAW DFT in our DFT code. rev-vdW-DF2 made the structures and vibrations, from starts that learned potentials proposed, and r²SCAN+rVV10, optB88-vdW and RPBE are single points on those structures. optB88-vdW is close kin to rev-vdW-DF2, so their agreement shows little. RPBE has no dispersion, so it binds large fragments too weakly, to the slab and to each other. A star marks what is adsorbed. Energies are electronic, with no zero-point energy unless they say so. PET-MAD ran with D3 dispersion. The slab is Ti24Si48, with its lowest 30 atoms held, in a cell of 1.36 nm² by 25 Å, with a dipole correction. Its k-mesh is 2×2 shifted for structures and 3×3 for energies, which are extrapolated from a Gaussian smearing of 0.2 eV. Each energy had a search for lower electronic states. rev-vdW-DF2's also tested for a magnet, and the other methods have spin only where it found one. In a bond or a structure the slab's atoms are marked (s) and the layer's (l), and z is from the slab's highest atom under the layer alone. Atoms count as bonded within 1.22 times the sum of their covalent radii plus 0.1 Å, and hollows of different stacking aren't told apart. Wavenumbers are with the slab held still, so by the reduced mass the stretch of a bond to one of its atoms is too low, by up to about half where that atom is much the lighter. The layer is held still too, so the stretch of a heavy atom's bond to one of its light atoms can be several times too low. The layer serves as the surface. Its atoms stay near their places in the lowest arrangement found in which all touch the slab, and none of the slab's moves by over about 1.8 Å. Each energy is taken against that layer alone. Whatever the equation names is added to the whole layer. Whether such a layer would form, or last at a process's temperature, isn't tested here.", "the_layer_alone_in_rev-vdW-DF2": {"copies_by_their_bonds": {"Si to 4 Si and 2 Ti": 6, "Si to 2 Si and 1 Ti": 6}, "contacts_of_bonding_length_between_copies": {"Si–Si": 12}, "it_rebuilds_the_face": "It moves atoms of the slab by up to about 1.2 Å."}, "known_errors": ["Against 9 binding energies of H, O and small molecules on Ru, Rh and Ir, derived from measurements, the mean absolute error was 0.33 eV (29% of the mean size) in rev-vdW-DF2, 0.49 (43%) in r²SCAN+rVV10, 0.33 (29%) in optB88-vdW and 0.29 (25%) in RPBE. In rev-vdW-DF2, all of them were too strong. RPBE's error is mostly that of NH₃ and two alkanes, which it binds too weakly or not at all. In rev-vdW-DF2, 7 differences between them of over 0.2 eV (0.61 on average) were 25% off, and 100% had the right sign. So rev-vdW-DF2 missed our pass mark (0.2 eV and 25%, with differences under 50% off and 85% right in sign). Trends between faces are barely tested. No measured case had a halogen, a precursor or a large ligand, or was on Mo or a compound.", "That check is of clean faces. Among spectators only two values were checked, water's binding among O on Ru and CO's barrier to burning among O on Rh (with 0.44 of a layer, against the measured 0.5), and the mean absolute error was 0.18 eV (20% of the mean size) in rev-vdW-DF2, 0.33 (37%) in r²SCAN+rVV10, 0.18 (21%) in optB88-vdW and 0.27 (30%) in RPBE. These are too few for a pass.", "A lower arrangement may exist. A fragment that is no step's reactant has seldom had such a start.", "Of 161 random states and tops on covered faces, a search twice as long from another seed found one lower by over 0.1 eV for 29 (18%), by 1.12 eV at most, and only a higher one for 25. It found one for 1 of the 2 that had none.", "In 14 random cases with no spin in the narrower cells, VASP's r²SCAN+rVV10 gave the saddles' heights over their two ends within 0.008 eV of this program's on average (1.0% of their mean size), and 0.04 eV at worst."], "search": "The learned potential PET-MAD relaxed 40 starts, and then 16 changes to the lowest. Another learned potential relaxed the lowest again, with more starts. DFT relaxed 5 of the proposed structures.", "reaction": "HF(g) + SiH4(g) → SiF* + 2.5 H2(g)", "its_energy_eV": {"covered": {"rev-vdW-DF2": -0.91, "r²SCAN+rVV10": -0.88, "optB88-vdW": -0.76, "RPBE": -0.42, "range": "0.49 eV, 66% of their mean size (0.15 eV without RPBE)", "signs": "agree"}, "clean": {"rev-vdW-DF2": -1.2, "r²SCAN+rVV10": -1.14, "optB88-vdW": -1.09, "RPBE": -0.7}}, "rise_from_the_clean_face_eV": {"rev-vdW-DF2": 0.29, "r²SCAN+rVV10": 0.26, "optB88-vdW": 0.33, "RPBE": 0.28, "range": "0.07 eV, 24% of their mean size (0.07 eV without RPBE)", "signs": "agree"}, "in_rev-vdW-DF2": {"bonded": "Si to 4 Si and 1 Ti", "bonded_on_the_clean_face": "Si to 3 Si and 2 Ti", "bonds_to_the_slab_Å": {"Si2–Si(l)": [2.44, 2.48], "Si2–Si(s)": [2.54, 2.58], "Si2–Ti(s)": [2.89]}, "own_bonds_Å": {"F1–Si2": 1.62}, "bader_charge_e": -0.11, "bader_charges_e": {"F1": -0.87, "Si2": 0.76}, "work_function_eV": {"the_layer_alone": 5.03, "with_it": 5.05}, "wavenumbers_cm-1": "78 152 185 205 244 791", "structure_Å": "F1 0.00 0.00 2.70; Si2 0.48 -0.09 1.16; Ti(s) -1.19 0.40 -1.15; Si(s) 0.81 -1.13 -1.18; Si(s) 0.60 2.12 -0.09; Si(l) 2.71 0.59 0.29; Si(l) 1.74 -2.19 1.11"}, "doubts": ["Some of these results are doubtful; see the notes after them."], "notes_on_the_results": {"doubts": ["In rev-vdW-DF2 1 of 7 starts of SiF* on the clean face didn't stay as they were. The lowest of those moved an atom of the surface by 2.0 Å, 0.01 eV above the given state."]}, "run_times": ["a search for a fragment's layers with the learned potential PET-MAD (102 atoms): 2,171 s on 16 vCPUs (AMD EPYC).", "anneals by molecular dynamics, and relaxations with a learned potential, and not DFT (84 atoms): 143 s on one shared H100.", "relaxations with a learned potential, and not DFT, 2 runs (84 to 86 atoms): 1 to 7 s each on one shared H100.", "rev-vdW-DF2 relaxation of a slab in our DFT code, 8 runs (84 to 86 atoms): 62 to 187 s each on 16 vCPUs (AMD EPYC, Intel Xeon).", "rev-vdW-DF2 single point on a slab in our DFT code, with a search for lower electronic states, 4 runs (84 to 86 atoms): 19 to 446 s each on 16 vCPUs (AMD EPYC, Intel Xeon).", "a search for a fragment's poses with the learned potential PET-MAD (86 atoms): 161 s on 16 vCPUs (AMD EPYC).", "r²SCAN+rVV10 single point on a slab in our DFT code, with a search for lower electronic states, 2 runs (84 to 86 atoms): 125 s each on 16 vCPUs (AMD EPYC).", "optB88-vdW single point on a slab in our DFT code, with a search for lower electronic states, 2 runs (84 to 86 atoms): 46 to 71 s each on 16 vCPUs (AMD EPYC, Intel Xeon).", "RPBE single point on a slab in our DFT code, with a search for lower electronic states, 2 runs (84 to 86 atoms): 27 to 77 s each on 16 vCPUs (AMD EPYC, Intel Xeon).", "rev-vdW-DF2 force constants of an adsorbate by finite differences in our DFT code (86 atoms): 136 s on 16 vCPUs (AMD EPYC)."]}